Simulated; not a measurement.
{"formula": "CaIn4", "space_group": "C2/m", "property": "plasma frequency and Fermi velocity", "method": {"name": "r²SCAN", "program": "The DFT code and BoltzTraP2 26.3.1", "known_error": "In our tests on 28 metals, its plasma frequencies missed the measured ones by 13% in the median and were mostly too high, most of all in the magnets Fe and FeSn, at 1.7 and 2.6 times the measured."}, "notes": ["BoltzTraP2 interpolated the bands from 1602 irreducible k-points. The sums over the Fermi surface are at 300 K, without spin–orbit coupling. The plasma frequency is Drude's, unscreened. All electrons are taken to have one mean free path λ, which isn't calculated. Correlations that make electrons heavier are left out."], "caution": "The crystal's structure or ground state is in some doubt; see the notes after the results.", "values": {"plasma_frequency_eV": 3.45, "rms_fermi_velocity_1e5_m_per_s": 6.7, "resistivity_times_mean_free_path_1e-16_ohm_m2": 29.9, "lowest_plasma_frequency_eV": 2.86, "highest_plasma_frequency_eV": 3.87, "resistivity_times_mean_free_path_along_best_axis_1e-16_ohm_m2": 25.4, "resistivity_times_mean_free_path_along_worst_axis_1e-16_ohm_m2": 40.0}, "structure": {"cell": {"a": 12.829, "b": 4.753, "c": 9.672, "beta": 110.8}, "sites": [["Ca", "4i", 0.1331, 0, 0.1921], ["In", "4i", 0.1835, 0, 0.8603], ["In", "4i", 0.1886, 0, 0.5571], ["In", "4i", 0.4285, 0, 0.0877], ["In", "4i", 0.4401, 0, 0.5972]], "relaxed_in": "r²SCAN", "starting_structure": "a calculated one, made by putting other elements into a structure from the Materials Project or the Crystallography Open Database and relaxing it with the learned potential PET-OMat"}, "ground_state": {"method": "r²SCAN", "program": "dft", "energy_above_hull_meV_per_atom": 15, "magnetic_order": "none"}, "notes_on_the_results": {"notes": ["The plasma frequency is 3.87 eV along b, 3.53 at 10° from c and 2.86 at 10° from the normal to the bc plane, with a root mean square of 3.45. On their own k-mesh, these sums have 0.28 states per eV and atom at the Fermi level.", "The resistivity times λ is 25.4 × 10⁻¹⁶ Ω m² along b, 27.7 at 9° from c and 40.0 at 9° from the normal to the bc plane, with a harmonic mean of 29.9.", "The remaining notes are on the crystal's structure and ground state.", "Learned potentials relaxed some other structures of this formula and put them higher, and DFT didn't calculate them, so one may still be lower."]}, "run_times": {"this_property": ["r²SCAN single point with band energies, 7 runs (10 atoms, 180 k-points): from 8 s (bands at 82 k-points) to 43 s (bands at 1,602 k-points) on 16 vCPUs (AMD EPYC), summing to 2.4 min.", "BoltzTraP2, band interpolation and Boltzmann transport, 4 runs (10 atoms): from 6 s (5 bands, 82 irreducible k-points) to 22 s (6 bands, 1,602 irreducible k-points) on 4 vCPUs (AMD EPYC), summing to 45 s.", "Together these used 41 vCPU-minutes."]}}